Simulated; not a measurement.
{"material": "amorphous Al₅₈Sr₂₂Hf₂₀ oxide", "nominal_atomic_percent": {"Al": 23.29, "Hf": 8.03, "O": 59.84, "Sr": 8.84}, "how_its_cells_were_made": "The learned potential PET-MAD-S 1.6 cooled 6 melts of about 100 atoms (starting temperature 3600 to 4200 K) at 80 to 92 K/ps, with its pressure corrected to DFT's, to 45% of their starting temperature, and then to 300 K in a few ps. VASP, in r²SCAN+rVV10 without spin, then relaxed each glass's atoms and volume at 0 K. Springs kept the hot anions from pairing. So fast a quench leaves more disorder than a real glass has, and the composition may really crystallise or unmix.", "cell": "Number 3 of 6. One cell's values scatter about the glass's.", "atoms_in_the_cell": {"Al": 22, "Hf": 8, "O": 58, "Sr": 9}, "structure": {"method": "A learned potential's quench, last relaxed in r²SCAN+rVV10 by our DFT code.", "cubic_cell_side_angstrom": 10.921, "positions_angstrom": {"Al": [[1.08, 2.24, 4.46], [0.67, 8.26, 1.13], [7.98, 2.96, 7.9], [6.75, 6.75, 5.95], [9.51, 10.34, 7.27], [0.31, 0.4, 1.21], [4.38, 8.81, 3.06], [10.76, 6.17, 2.98], [3.83, 0.93, 7.8], [1.98, 6.36, 6.48], [7.98, 5.96, 8.54], [5.32, 2.59, 9.68], [9.97, 7.12, 6.29], [6.1, 2.63, 4.77], [3.09, 5.77, 3.67], [0.93, 1.47, 7.16], [3.17, 3.36, 5.53], [5.72, 6.22, 3.12], [2.89, 0.83, 3.17], [10.14, 1.51, 9.52], [3.25, 4.56, 10.1], [2.45, 7.05, 9.76]], "Hf": [[5.48, 4.02, 7.21], [1.46, 9.26, 4.33], [6.33, 0.42, 2.81], [6.36, 10.41, 5.81], [4.81, 3.14, 1.83], [10.92, 4.46, 8.31], [9.86, 0.43, 4.24], [5.46, 7.49, 0.01]], "O": [[10.38, 2.45, 3.96], [9.55, 5.5, 9.26], [6.63, 2.67, 3.06], [10.07, 8.68, 7.09], [5.96, 9.49, 3.5], [1.6, 8.37, 2.63], [1.52, 5.59, 2.91], [0.7, 9.85, 0.37], [6.45, 8.44, 5.93], [1.53, 4.6, 9.74], [7.89, 0.11, 4.24], [10.64, 1.74, 0.25], [10.02, 6.64, 4.56], [2.71, 5.17, 5.36], [4.45, 1.16, 2.21], [9.87, 10.8, 8.94], [6.05, 3.03, 0.32], [4.89, 3.81, 5.16], [4.31, 1.16, 9.52], [4.51, 4.94, 2.77], [9.51, 3.6, 7.18], [7.1, 6.76, 9.82], [9.91, 0.21, 2.31], [9.84, 4.8, 2.28], [0.42, 2.37, 8.58], [8.61, 2.3, 9.46], [3.84, 6.21, 10.53], [7.17, 3.08, 6.07], [5.5, 6.01, 6.89], [1.84, 1.03, 1.77], [3.32, 10.08, 3.71], [3.35, 3.52, 0.6], [6.33, 2.2, 8.29], [7.17, 4.49, 8.27], [3.86, 2.52, 6.96], [3.0, 8.69, 9.54], [4.91, 10.61, 7.14], [2.62, 6.52, 8.06], [2.74, 2.6, 3.86], [1.43, 2.81, 6.07], [4.27, 7.17, 3.74], [0.97, 7.24, 10.66], [1.98, 7.93, 5.69], [10.47, 0.61, 6.36], [1.31, 0.49, 4.31], [10.38, 9.43, 4.43], [4.49, 4.01, 9.03], [5.68, 9.03, 9.83], [6.99, 6.13, 4.33], [0.28, 5.93, 6.88], [7.16, 0.37, 1.09], [7.84, 10.72, 7.07], [6.56, 6.83, 1.7], [4.44, 8.64, 1.35], [8.33, 6.53, 6.83], [5.48, 1.02, 4.76], [2.15, 0.34, 7.67], [10.16, 7.52, 1.91]], "Sr": [[7.03, 10.91, 9.45], [3.43, 10.46, 0.13], [8.99, 4.31, 4.85], [8.35, 8.38, 3.4], [0.85, 9.27, 8.84], [4.5, 8.24, 7.7], [1.03, 3.63, 1.26], [8.77, 6.15, 0.55], [8.42, 2.43, 1.14]]}}, "density": {"method": "The volume that VASP's r²SCAN+rVV10 gave after the learned potential's quench.", "known_error": "It was 4% from the measured density (root mean square) in 45 oxide glasses and dense films.", "g_per_cm3": 4.76}, "thermal_conductivity": {"method": "Calculated by the harmonic theory of Allen and Feldman, in r²SCAN+rVV10 without spin, by our plane-wave PAW DFT code. That relaxed the cell's atoms again at its volume, to 0.003 eV/Å, and found its force constants by perturbation theory, at 500 eV and Γ. They were interpolated to 4×4×4 wavevectors, with the long-ranged forces of the Born charges. A mode's diffusivity sums its couplings to the others by the heat flux, and we gave that sum's delta function a Gaussian's standard deviation of 1.3 meV, which is four spacings of the lower half of the modes. The modes have Bose–Einstein statistics, and the structure is frozen at every temperature. Anharmonicity, the long free paths of sound waves, any electrons' heat and a film's interfaces are left out.", "known_error": "It usually reads low, and it failed its check on films. For about 55 bulk oxide glasses at room temperature, it gave a median 0.8 of the measured value, and 0.65 to 1.1 for eight in ten. About a quarter of those were measured as diffusivities, which we multiplied by our own heat capacities. For 19 oxide and nitride films the median was 0.8 too, but that range was 0.5 to 1.6, and it predicted the changes between one laboratory's films no better than assuming none. In–Zn and In–Ga–Zn oxides read 0.45 to 0.75, and no oxide of Hf or Zr could be checked. Other temperatures are nearly unchecked, and the cold values can be much lower still, as Si₃N₄'s was at 100 K.", "at_300_k_w_per_m_k": 0.753, "along_x_y_and_z_at_300_k_w_per_m_k": [0.769, 0.725, 0.764], "by_temperature_w_per_m_k": {"100 K": 0.372, "150 K": 0.516, "200 K": 0.62, "250 K": 0.696, "300 K": 0.753, "400 K": 0.826, "500 K": 0.868, "600 K": 0.894}}, "dielectric_response": {"method": "Perturbation theory in r²SCAN+rVV10 by our DFT code, on a shifted 2×2×2 mesh, with the ions' part from the harmonic modes at Γ. One soft mode can dominate that part in a cell.", "known_error": "These weren't themselves checked against measurements. In 356 oxide cells both constants were a median 2% above those of a method in VASP, whose static constant erred by about 25% against measured oxides. That one was 1.6 to 1.8 times too high for five of nine films with much La or Zr, and only 0.4 to 0.6 of the four highest measured constants, those of Nb₂O₅, SrTa₂O₆, LaLuO₃ and a bismuth borate.", "electronic_dielectric_constant": 3.08, "static_dielectric_constant": 10.1, "mean_born_charges_e": {"Al": 2.69, "Hf": 4.29, "O": -2.0, "Sr": 2.48}}, "run_times": ["r²SCAN+rVV10 relaxation, perturbation theory with a field and Allen–Feldman sums in our DFT code (97 atoms): 490 s on 16 vCPUs (AMD EPYC)."]}